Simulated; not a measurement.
{"formula": "Sc3Ag4Si4", "space_group": "Immm", "property": "relaxed structure and formation energy", "method": {"name": "r²SCAN", "program": "dft", "known_error": "On alloys and other crystals with few anions or none in our tests, it missed measured formation enthalpies by 0.05 eV per atom and volumes by 1.5% on average. Its competing phases and elements may have used any of our builds. Put on one zero, their energies agreed within 0.13 meV per atom in nine of ten, but about one magnetic run in fifty ended in another state."}, "notes": ["DFT took every step of the relaxation. No distortion of lower symmetry was looked for, except any that an order of spins or orbitals brings, so the crystal may be unstable against one.", "The hull is built from a list of measured and predicted phases of these elements, in the same method. Most of those were relaxed by a learned potential and then loosely by DFT, which in a few left the potential's cell as it was.", "In our tests the cohesive energies of 22 transition metals missed by 0.4 eV per atom on average, and a compound carries its elements' errors in proportion.", "The states at the Fermi level are averaged over about 0.1 eV.", "A label such as Sc1 counts that element's sites, in the structure's order.", "The formation energy is relative to hcp Sc (ferromagnetic in r²SCAN, unlike the real metal; the moments lower that metal by about 40 meV per Sc atom), fcc Ag and diamond Si."], "caution": "Some of these results are doubtful; see the notes after them.", "structure": {"cell": {"a": 3.725, "b": 4.127, "c": 25.812}, "sites": [["Sc", "2a", 0, 0, 0], ["Sc", "4j", 0.5, 0, 0.353], ["Ag", "4i", 0, 0, 0.2555], ["Ag", "4j", 0.5, 0, 0.0919], ["Si", "4i", 0, 0, 0.4558], ["Si", "4j", 0.5, 0, 0.1846]], "relaxed_in": "r²SCAN", "before_relaxation": {"source": "a guess, made by putting other elements into a structure that a learned potential had relaxed, and scaling its cell", "space_group": "Immm", "cell": {"a": 4.026, "b": 4.082, "c": 24.192}, "sites": [["Sc", "2a", 0, 0, 0], ["Sc", "4j", 0.5, 0, 0.3516], ["Ag", "4i", 0, 0, 0.2502], ["Ag", "4j", 0.5, 0, 0.095], ["Si", "4i", 0, 0, 0.4539], ["Si", "4j", 0.5, 0, 0.1916]]}}, "values": {"formation_energy_eV_per_atom": -0.317, "energy_above_hull_meV_per_atom": 157, "cohesive_energy_eV_per_atom": 4.16, "band_gap_eV": 0.0, "states_at_fermi_level_per_eV_per_atom": 0.4, "unenhanced_sommerfeld_coefficient_mJ_per_K2_per_mol_of_atoms": 0.93, "density_g_per_cm3": 5.68, "volume_Å3_per_atom": 18.04, "magnetic_order": "none", "dimensions_of_bonding": 3, "is_polar": false, "nearest_neighbours_Å": {"Si–Si": 2.28, "Ag–Si": 2.39, "Sc–Si": 2.94}, "neighbours": {"Sc1": "8 Si at 3.01 Å and 4 Ag at 3.02 Å", "Sc2": "6 Si (4 at 2.94 and 2 at 3.24 Å) and 6 Ag (4 at 3.12 and 2 at 3.13 Å)", "Ag1": "4 Si (2 at 2.58 and 2 at 2.61 Å), 4 Ag at 2.79 Å and 2 Sc at 3.13 Å", "Ag2": "3 Si (1 at 2.39 and 2 at 2.40 Å) and 6 Sc (2 at 3.02 and 4 at 3.12 Å)", "Si1": "1 Si at 2.28 Å, 2 Ag at 2.40 Å and 6 Sc (4 at 3.01 and 2 at 3.24 Å)", "Si2": "5 Ag (1 at 2.39, 2 at 2.58 and 2 at 2.61 Å) and 4 Sc at 2.94 Å"}, "shortest_distances_of_other_pairs_Å": {"Sc–Sc": 3.73}, "lowest_mixture_of_other_formulas": [{"formula": "ScSi", "space_group": "Cmcm", "share_of_atoms": 0.545, "formation_energy_eV_per_atom": -0.87, "structure_is_from": "the Materials Project"}, {"formula": "Ag", "share_of_atoms": 0.364}, {"formula": "Si", "share_of_atoms": 0.091}], "energy_above_that_mixture_meV_per_atom": 157}, "notes_on_the_results": {"notes": ["Started from a learned potential's guess instead, DFT relaxes the crystal into another form, which isn't clearly lower.", "Another structure of this formula, one built by analogy with a form of Sc₃Cu₄Si₄, in space group Immm too but with its atoms arranged differently, lies 84 meV per atom below the crystal. That structure has a formation energy of −0.401 eV per atom and 17.6 Å³ per atom, and is listed with 11 atoms in its primitive cell. On its own mesh of k-points, that structure's gap is zero in r²SCAN.", "No lower state came from starting with parallel or opposed spins."]}, "run_times": {"relaxation_and_ground_state": ["The learned potential PET-MAD, first guess at the structure, which DFT may not use (11 atoms): 11 s on 4 vCPUs (AMD EPYC).", "r²SCAN single point, 15 runs (11 atoms): from 9 s (192 k-points, light settings) to 22 s (480 k-points) on 4 vCPUs (AMD EPYC), summing to 4.0 min.", "r²SCAN single point, 9 runs (22 atoms, 100 k-points, spin-polarised, light settings): 15 to 30 s each on 16 vCPUs (AMD EPYC), summing to 3.3 min.", "r²SCAN relaxation, 3 runs (11 atoms): from 12 s (256 k-points, 6 steps) to 24 s (480 k-points, 7 steps) on 16 vCPUs (AMD EPYC), summing to 49 s.", "r²SCAN relaxation, 2 runs (11 atoms, 96 k-points): 9 s (2 steps) and 20 s (5 steps) on 4 vCPUs (AMD EPYC).", "r²SCAN single point with band energies (11 atoms, 256 k-points, bands at 206 k-points): 14 s on 16 vCPUs (AMD EPYC).", "Together these used 88 vCPU-minutes."]}}